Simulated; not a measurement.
{"formula": "V3Ir", "space_group": "Pm-3n", "property": "surface energy and work function", "of": {"face": "(1 1 1)", "termination": "half a plane of Ir, with 3 V at 0.69 Å beneath it as cut"}, "method": {"name": "r²SCAN on a slab", "program": "dft", "known_error": "In our r²SCAN tests, work functions were 0.2 eV too low on average and up to 0.7 (37 faces of 16 crystals), and five elements' mean surface energies within 21% of measurement; compounds' are untested."}, "notes": ["The surface stress is rough: in our test on one face of a metal, it went from 0.8 to 1.9 N/m with the mesh and the thickness.", "The cut leaves half of one plane on each side, and a face that ends in a whole plane can have very different values.", "The cut breaks 38.3 V–V (2.38 to 2.91 Å) and 30.6 V–Ir (2.66 Å) bonds per nm², for the two new faces together.", "The slab is bare and stoichiometric. A learned potential (PET-OMat) chose its cut and starting positions, from which r²SCAN relaxed it. A reconstruction may have been missed, and no other thickness was tried.", "The values leave out spin–orbit coupling."], "caution": "The crystal's structure or ground state is in some doubt; see the notes after the results.", "structure": {"cell": {"a": 4.756}, "sites": [["V", "6c", 0.25, 0, 0.5], ["Ir", "2a", 0, 0, 0]], "relaxed_in": "r²SCAN", "starting_structure": "a measured one from the Crystallography Open Database", "slab": {"atoms": 64, "thickness_A": 11.0, "surface_cell": {"a": 6.73, "b": 11.65, "gamma": 90.0}}}, "values": {"surface_energy_J_per_m2": 3.43, "work_function_eV": 4.05, "tensile_surface_stress_averaged_over_directions_N_per_m": 2.9, "outer_atoms_move_out_from_slab_middle_A": {"Ir": -0.23}}, "ground_state": {"method": "r²SCAN", "program": "dft", "energy_above_hull_meV_per_atom": 0, "magnetic_order": "none"}, "notes_on_the_results": {"notes": ["Another cut of this face gives 3.43 J/m², as the mean of its two sides.", "The remaining notes are on the crystal's structure and ground state.", "Learned potentials relaxed some other structures of this formula and put them higher, and DFT didn't calculate them, so one may still be lower."]}, "run_times": {"this_property": ["The learned potential PET-OMat, first guess at the structure, which DFT may not use (8 atoms): 10 s on 4 vCPUs (AMD EPYC).", "The learned potential PET-OMat, screening and relaxations of candidate slabs, 3 runs (at most 112 atoms): from 38 s (1 face) to 92 s (8 faces) on 16 vCPUs, summing to 3.2 min.", "r²SCAN relaxation in a fixed cell, 7 runs (cell with vacuum): from 3.2 min (32 atoms, 36 k-points, 6 steps) to 15 min (48 atoms, 36 k-points, 7 steps) on 16 vCPUs, summing to 70 min.", "r²SCAN single point, 11 runs: from 34 s (16 atoms, 1,134 k-points) to 11 min (64 atoms, 45 k-points, cell with vacuum) on 16 vCPUs, summing to 31 min.", "r²SCAN single point, 3 runs (8 atoms): from 39 s (2,016 k-points) to 1.7 min (2,160 k-points) on 4 vCPUs, summing to 3.8 min.", "Together these used 28 vCPU-hours.", "These runs were for 7 cuts of its faces together."]}}